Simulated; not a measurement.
{"formula": "Zr5CN4", "space_group": "R-3m", "property": "phonon-limited electrical resistivity", "method": {"name": "Harmonic phonons and their coupling to the electrons by linear response in r²SCAN, without spin–orbit coupling, and then the Boltzmann equation, whose result our own script scales to the converged plasma energy", "program": "dft", "known_error": "In our tests it gave 0.35 to 1.6 times the measured resistivities of 37 compounds, and typically 0.85 times."}, "notes": ["The mesh of phonons stands for a supercell 13 Å wide. The electrons' smearing of 0.4 eV, with which the phonons were calculated, can hide a weak charge-density wave. For the sums over the Fermi surface, the phonons and their coupling were interpolated onto a much denser mesh.", "The resistivity that is given without an axis is the inverse of the conductivity's mean over directions, the mean free path is a mean too, and the plasma energy a root mean square.", "The wire is a square one along the best of three directions at right angles, whose walls scatter every electron diffusely. Wires in other directions may differ: in our two tests on cubic metals, they gave up to 7% more in NiAl, and about twice as much in ReO₃.", "In our tests on 20 superconductors, λ in r²SCAN was typically 1.5 times the value inferred from experiment.", "The remaining notes are on the crystal's structure and ground state.", "Another structure of this formula, one from Alexandria in space group I4/m, lies 13 meV per atom below the crystal."], "caution": "Some of these results are doubtful; see the notes after them.", "structure": {"cell": {"a": 3.266, "c": 39.857}, "sites": [["Zr", "3a", 0, 0, 0], ["Zr", "6c", 0, 0, 0.1998], ["Zr", "6c", 0, 0, 0.3992], ["C", "3b", 0, 0, 0.5], ["N", "6c", 0, 0, 0.0984], ["N", "6c", 0, 0, 0.2999]], "relaxed_in": "r²SCAN", "starting_structure": "a calculated one, made by putting other elements into a structure from the Materials Project or the Crystallography Open Database and relaxing it with the learned potential PET-OMat"}, "values": {"resistivity_300K_microohm_cm": 17, "resistivity_by_axis_300K_microohm_cm": {"a": 17, "c": 19}, "resistivity_rise_300K_percent_per_K": 0.44, "resistivity_77K_microohm_cm": 1.5, "resistivity_of_8nm_wire_along_best_of_three_axes_300K_microohm_cm": 27, "current_weighted_mean_free_path_300K_nm": 5.4, "drude_lifetime_300K_fs": 5.5, "electronic_thermal_conductivity_by_wiedemann_franz_300K_W_per_m_K": 42, "plasma_energy_eV": 7.1, "plasma_energy_by_axis_eV": {"a": 7.4, "c": 6.6}, "root_mean_square_fermi_speed_1e6_m_per_s": 0.9, "states_of_both_spins_at_fermi_level_per_eV_per_atom": 0.3, "electron_phonon_coupling_lambda": 0.72, "transport_electron_phonon_coupling": 0.9, "phonon_energy_below_which_half_of_the_transport_coupling_lies_meV": 26, "phonon_energy_below_which_half_of_the_resistivity_at_77K_lies_meV": 20}, "ground_state": {"method": "r²SCAN", "program": "dft", "energy_above_hull_meV_per_atom": 16, "magnetic_order": "none"}, "notes_on_the_results": {"notes": ["In μΩ cm, the resistivity is 1207 times the transport coupling, λ_tr, over the square of the plasma energy in eV, times 0.84 for how fully 300 K excites the phonons, and times 0.96 for the rest: the current favours the states that scatter least, and the bands change within kT of the Fermi level. The rise with temperature and the value at 77 K are by Ziman's formula, which at 77 K lay 10 to 80% above the full Boltzmann equation in our tests.", "The mean free path isn't scaled to the converged plasma energy, and its convergence with the mesh for the Fermi surface wasn't checked. With an eighth of the points on the mesh for the Fermi surface, the resistivity comes out 2% lower, and the wire's differs by 1%. The full mesh's density of states is within 3% of the converged one. The phonons' own mesh wasn't refined. At q = (0, 0, 1.5) and q = (0.5, 0, 0.5) in the reciprocal axes of the cell that is given, where a distortion would double the primitive cell, the phonons are merely interpolated, so an instability there could be missed."]}, "run_times": {"this_property": ["r²SCAN single point, 2 runs (10 atoms): 5 s (100 k-points) and 13 s (675 k-points) on 4 vCPUs (AMD EPYC).", "r²SCAN relaxation (10 atoms, 361 k-points, 4 steps): 7 s on 16 vCPUs (AMD EPYC).", "r²SCAN DFPT electron–phonon coupling with its ground state, Boltzmann resistivity and Eliashberg equations (10 atoms, 432 k-points, 16-point q-mesh, 8,192-point fine k- and q-mesh): 32 min on 60 vCPUs (Intel Xeon).", "Together these used 32 vCPU-hours."]}}